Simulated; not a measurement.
{"formula": "InGaN2", "space_group": "Pmc2_1", "property": "a calculation that gave no result", "of": {"calculation": "a search for hops in a learned potential", "settings": {"ion": "N", "by": "interstitial"}}, "method": {"name": "a search for hops in a learned potential, for the crystal as relaxed in r²SCAN", "program": "UPET 0.3.1, and the DFT code"}, "structure": {"cell": {"a": 3.344, "b": 5.855, "c": 5.452}, "sites": [["In", "2a", 0, 0.1736, 0], ["Ga", "2b", 0.5, 0.3394, 0.499], ["N", "2a", 0, 0.1838, 0.6014], ["N", "2b", 0.5, 0.3573, 0.1423]], "relaxed_in": "r²SCAN", "starting_structure": "an ordered model of a disordered alloy, made by putting other elements into a structure from the Materials Project or the Crystallography Open Database and relaxing it with the learned potential PET-OMat"}, "ground_state": {"method": "r²SCAN", "program": "dft", "energy_above_hull_meV_per_atom": 33, "magnetic_order": "none"}, "notes_on_the_results": {"notes": ["No barrier is given for interstitial N, since the search in the learned potential failed to reach the saddle of a hop that may decide the barrier, and a second search, in PET-OMat, gave no sound path either. So DFT had no sound path to calculate. The search ran in the learned potential PET-MAD, in a supercell of 64 atoms that repeats every 10.4 Å, with the crystal's lattice held. The interstitial and its saddles were then relaxed again in a cell of 256 atoms (16.0 Å), whose energies are given. The potential has no notion of charge. The interstitial can rest in several forms. Form A is at (0.14, 0.13, 0.53), with 1 Ga at 1.96 Å, 1 In at 2.18 Å and 1 N at 1.28 Å. Form B, which is 0.33 eV higher, is at (0.00, 0.09, 0.68), with 2 In at 2.17 Å and 1 N at 1.26 Å. Form C, which is 0.61 eV higher, is at (0.50, 0.24, 0.09), with 2 In at 2.12 Å and 1 N at 1.26 Å. Form D, which is 0.81 eV higher, is at (0.42, 0.28, 0.22), with 1 Ga at 1.92 Å, 1 In at 2.18 Å and 1 N at 1.26 Å. Energies are counted from the interstitial's lowest form. The interstitial's lowest hops are one from form A to form A, of 0.68 Å, with its saddle at 0.22 eV; one from form A to form C, of 2.76 Å, at 2.16 eV; one from form A to form D, of 2.58 Å, at 2.16 eV; one from form B to form D, of 2.58 Å, at 2.16 eV; one from form A to form B, of 2.90 Å, at 2.39 eV. Of 40 candidate hops, 25 were followed to a saddle. As the potential relaxes them, without DFT, the hops that it followed to a saddle cross the crystal along a at 2.16 eV, which is at best an upper limit. That figure doesn't count as a value. Halfway along, and roughly relaxed by the potential in the smaller cell, one hop whose saddle wasn't reached lies at 1.88 eV. The search broke down there, so that is no result. Its band had its highest image at 9.71 eV when given up, which is no result either. The search was then repeated with PET-OMat as the potential. As the potential relaxes them, without DFT, the hops that it followed to a saddle cross the crystal along a at 1.93 eV, which is at best an upper limit. That figure doesn't count as a value. As the potential relaxes it, a form of the interstitial has equivalent places 0.6 Å apart, which the search counts as one. No saddle was sought for the step between them, so if the path needs that step, the barrier may be higher. Halfway along, and roughly relaxed by the potential in the smaller cell, one hop whose saddle wasn't reached lies at 1.72 eV. The search broke down there, so that is no result. Its band had its highest image at 11.76 eV when given up, which is no result either. Every barrier, place, length and energy here, but the perfect crystal's, comes from structures that the learned potential relaxed and DFT didn't. Fixed settings of the search for hops, unless a run says otherwise: BFGS relaxes the defect's forms to 0.015 eV/Å or for 150 steps, whichever comes first. A band starts with 5 to 9 images between its ends, and has springs of 1 eV/Å² and the improved tangent. FIRE moves it to 0.3 eV/Å or for 25 steps, and then, with its top image climbing and looser limits for the others, to 0.04 eV/Å or for 80 steps. A band that passes a resting place is split there. A top image that hasn't settled is then moved on its own, by BFGS. A hop is given up if its ends relax to other places, if over 0.12 eV/Å is left on its top image, or if an atom jumps over 2.2 Å between images. In a larger cell BFGS relaxes each form and saddle to 0.01 eV/Å or for 110 steps, with a saddle kept from moving along its band. Any band still running 120 minutes into the search is stopped, and so is any relaxation at 180 minutes. Within one search, any second potential only recalculates the energies, with no atom moved, and its figures aren't given here.", "The remaining notes are on the crystal's structure and ground state.", "At its size, the gap in r²SCAN is typically 20 to 40% too narrow, by our tests, and can be under half the real one."]}, "run_times": {"this_calculation": ["The learned potential PET-MAD, relaxations and nudged elastic bands for an interstitial's hops (65 atoms, at least 25 paths, minima and saddles relaxed again with 257 atoms): 2.1 h on 16 vCPUs (AMD EPYC).", "The learned potential PET-OMat, relaxations and nudged elastic bands for an interstitial's hops (65 atoms, at least 30 paths, minima and saddles relaxed again with 257 atoms): 82 min on 16 vCPUs (Intel Xeon).", "Together these used 55 vCPU-hours."]}}